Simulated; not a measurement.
{"material": "amorphous In₄₁Sn₃₂Zn₂₇ oxide", "nominal_atomic_percent": {"In": 16.24, "O": 60.4, "Sn": 12.67, "Zn": 10.69}, "how_its_cells_were_made": "The learned potential PET-MAD-S 1.6 cooled 6 melts of about 98 atoms (starting temperature 3500 to 3800 K) at 77 to 85 K/ps, with its pressure corrected to DFT's, to 45% of their starting temperature, and then to 300 K in a few ps. VASP, in r²SCAN+rVV10 without spin, then relaxed each glass's atoms and volume at 0 K. Springs kept the hot anions from pairing. So fast a quench leaves more disorder than a real glass has, and the composition may really crystallise or unmix.", "cells": 6, "density": {"method": "The volume that VASP's r²SCAN+rVV10 gave after the learned potential's quench.", "known_error": "It was 4% from the measured density (root mean square) in 45 oxide glasses and dense films.", "g_per_cm3": 6.53}, "thermal_conductivity": {"method": "Calculated by the harmonic theory of Allen and Feldman, in r²SCAN+rVV10 without spin, by our plane-wave PAW DFT code. That relaxed each cell's atoms again at its volume, to 0.003 eV/Å, and found its force constants by perturbation theory, at 500 eV and Γ. They were interpolated to 4×4×4 wavevectors, with the long-ranged forces of the Born charges. A mode's diffusivity sums its couplings to the others by the heat flux, and we gave that sum's delta function a Gaussian's standard deviation of 1 to 1.1 meV, which is four spacings of the lower half of the modes. The modes have Bose–Einstein statistics, and the structure is frozen at every temperature. Anharmonicity, the long free paths of sound waves, any electrons' heat and a film's interfaces are left out.", "known_error": "It usually reads low, and it failed its check on films. For about 55 bulk oxide glasses at room temperature, it gave a median 0.8 of the measured value, and 0.65 to 1.1 for eight in ten. About a quarter of those were measured as diffusivities, which we multiplied by our own heat capacities. For 19 oxide and nitride films the median was 0.8 too, but that range was 0.5 to 1.6, and it predicted the changes between one laboratory's films no better than assuming none. In–Zn and In–Ga–Zn oxides read 0.45 to 0.75, and no oxide of Hf or Zr could be checked. Other temperatures are nearly unchecked, and the cold values can be much lower still, as Si₃N₄'s was at 100 K.", "numerical_tests": "In tests on three to fourteen oxide cells each, other k-points, a higher cutoff or HSE06 moved the value at 300 K by under 2%. Twice the atoms moved Al₂O₃'s by 2%, and SiO₂'s by −1 ± 8%. VASP's force constants, with our own sum, agreed within 3% in two cells.", "cautions": ["Some of these results are doubtful; see the notes after them."], "at_300_k_w_per_m_k": 0.789, "its_standard_error_over_the_cells": 0.006, "by_cell_at_300_k_w_per_m_k": {"1": 0.81, "2": 0.766, "3": 0.789, "4": 0.791, "5": 0.778, "6": 0.8}, "thermal_diffusivity_at_300_k_mm2_per_s": 0.312, "by_temperature_w_per_m_k": {"100 K": 0.441, "150 K": 0.58, "200 K": 0.676, "250 K": 0.743, "300 K": 0.789, "400 K": 0.845, "500 K": 0.875, "600 K": 0.893}, "notes_on_the_results": {"cautions": ["In cell 3, the Bragg reflections are near or over our limit for a glass, so there may be some crystalline order."]}}, "minimum_thermal_conductivity": {"method": "Cahill and Pohl's formula, for comparison, with the speeds of sound from Voigt's averages of VASP's r²SCAN+rVV10 elastic constants. For those a learned potential proposed how the ions follow a strain.", "known_error": "For about 75 oxides and nitrides, the value at 300 K was a median 1.0 times the measured one, and 0.7 to 1.6 for eight in ten. Such cells' Young's moduli average about a fifth under the measured ones, so the speeds are probably a tenth low.", "longitudinal_and_transverse_speeds_km_per_s": [5.02, 2.58], "at_300_k_w_per_m_k": 0.93, "at_high_temperature_w_per_m_k": 1.0}, "thermodynamics": {"method": "Our harmonic sums over the same r²SCAN+rVV10 modes of our DFT code, at constant volume.", "known_error": "They weren't checked against measurements. They leave out anharmonicity, expansion, the glass transition and the configurational entropy.", "heat_capacity_j_per_g_k": {"100 K": 0.174, "150 K": 0.252, "200 K": 0.313, "250 K": 0.357, "300 K": 0.388, "400 K": 0.427, "500 K": 0.449, "600 K": 0.462}, "vibrational_entropy_at_300_k_j_per_k_and_mole_of_atoms": 21.8, "zero_point_energy_mev_per_atom": 62.5}, "vibrations": {"method": "Our sums over the same harmonic r²SCAN+rVV10 modes and Allen–Feldman diffusivities of our DFT code, with the cells pooled. A participation ratio is 1 where all atoms share a mode's energy equally.", "known_error": "They weren't checked against measurements. In four cells of various glasses, VASP's wavenumbers agreed within about 5 cm⁻¹ (root mean square). So small a cell describes the lowest band poorly, and overstates a localised mode's participation ratio.", "columns": ["per cent of the modes", "their mean diffusivity in mm²/s", "per cent of the conductivity at 300 K", "their mean participation ratio at Γ", "per cent of the infrared intensity at Γ, by the Born charges of every cell"], "by_wavenumber_per_cm": {"0 to 50": [1.9, 0.784, 6.1, 0.18, 0.2], "50 to 100": [9.4, 0.455, 17.3, 0.28, 1.4], "100 to 150": [11.9, 0.404, 19.1, 0.32, 2.2], "150 to 200": [10.0, 0.375, 14.5, 0.37, 4.1], "200 to 250": [8.6, 0.286, 9.1, 0.37, 5.2], "250 to 300": [7.3, 0.202, 5.2, 0.35, 8.0], "300 to 350": [6.4, 0.2, 4.3, 0.29, 10.7], "350 to 400": [6.2, 0.217, 4.2, 0.26, 13.5], "400 to 450": [6.5, 0.248, 4.8, 0.27, 17.0], "450 to 500": [6.7, 0.261, 4.7, 0.27, 12.5], "500 to 550": [6.4, 0.262, 4.1, 0.27, 8.5], "550 to 600": [6.1, 0.237, 3.3, 0.24, 6.3], "600 to 650": [5.4, 0.18, 2.0, 0.19, 5.0], "650 to 700": [4.0, 0.118, 0.9, 0.12, 2.8], "700 to 750": [2.3, 0.06, 0.2, 0.07, 1.9], "750 to 800": [0.7, 0.027, 0.0, 0.03, 0.5], "800 to 850": [0.2, 0.017, 0.0, 0.02, 0.2]}}, "dielectric_response": {"method": "Perturbation theory in r²SCAN+rVV10 by our DFT code, on a shifted 2×2×2 mesh, with the ions' part from the harmonic modes at Γ. One soft mode can dominate that part in a cell, so these are medians over every cell.", "known_error": "These weren't themselves checked against measurements. In 356 oxide cells both constants were a median 2% above those of a method in VASP, whose static constant erred by about 25% against measured oxides. That one was 1.6 to 1.8 times too high for five of nine films with much La or Zr, and only 0.4 to 0.6 of the four highest measured constants, those of Nb₂O₅, SrTa₂O₆, LaLuO₃ and a bismuth borate.", "electronic_dielectric_constant": 4.39, "static_dielectric_constant": 15.6, "mean_born_charges_e": {"In": 3.28, "O": -2.11, "Sn": 4.02, "Zn": 2.16}}, "run_times": ["r²SCAN+rVV10 relaxation, perturbation theory with a field and Allen–Feldman sums in our DFT code, 6 runs (96 to 101 atoms): 612 to 793 s each on 16 vCPUs (AMD EPYC)."]}